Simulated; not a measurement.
{"formula": "Cs2AgBiBr6", "space_group": "Fm-3m", "property": "relaxed structure and formation energy", "method": {"name": "r²SCAN+rVV10", "program": "dft", "known_error": "On compounds with a large volume per atom in our tests, it missed measured formation enthalpies by 0.06 eV per atom and volumes by 1.7% on average. Its competing phases and elements may have used any of our builds. Put on one zero, their energies agreed within 0.13 meV per atom in nine of ten, but about one magnetic run in fifty ended in another state."}, "notes": ["A learned potential took the relaxation's first steps, and DFT finished it. No distortion of lower symmetry was looked for, except any that an order of spins or orbitals brings, so the crystal may be unstable against one.", "The values with spin–orbit coupling rest on a further run, with no atom moved. All the others leave it out. In our tests on four compounds of Pb, formation energies lay 0.12 eV per atom below measured enthalpies on average without the coupling, and 0.03 below with it.", "The hull is built from a list of measured and predicted phases of these elements, in the same method. Most of those were relaxed by a learned potential and then loosely by DFT, which in a few left the potential's cell as it was.", "In our tests the cohesive energies of 22 transition metals missed by 0.4 eV per atom on average, and a compound carries its elements' errors in proportion.", "Without spin–orbit coupling, which lowers free atoms of Tl, Pb, Bi and Po, the cohesive energy is too high.", "The formation energy is relative to bcc Cs, fcc Ag, rhombohedral Bi and solid Br₂.", "Our list of phases has no other structure of this formula, so none was compared.", "r²SCAN+rVV10 puts Cu's and Ag's filled d levels too high, so such a compound's gap is typically 1 to 2 eV too narrow, and can close.", "With spin–orbit coupling a gap in r²SCAN+rVV10 is usually too narrow, so it needn't be nearer the real one than the gap without."], "values": {"formation_energy_eV_per_atom": -1.302, "energy_above_hull_meV_per_atom": 0, "cohesive_energy_eV_per_atom": 2.92, "band_gap_eV": 1.6, "gap_is_direct": false, "least_direct_gap_eV": 2.68, "density_g_per_cm3": 4.97, "volume_Å3_per_atom": 35.46, "magnetic_order": "none", "formation_energy_with_spin_orbit_eV_per_atom": -1.265, "band_gap_with_spin_orbit_eV": 1.32, "least_direct_gap_with_spin_orbit_eV": 1.92, "dimensions_of_bonding": 3, "is_polar": false, "nearest_neighbours_Å": {"Ag–Br": 2.78, "Bi–Br": 2.84, "Cs–Br": 3.97}, "neighbours": {"Cs": "12 Br at 3.97 Å [CsBr₁₂ cuboctahedron]", "Ag": "6 Br at 2.78 Å [AgBr₆ octahedron]", "Bi": "6 Br at 2.84 Å [BiBr₆ octahedron]", "Br": "1 Ag at 2.78 Å, 1 Bi at 2.84 Å (Ag–Br–Bi 180°) and 4 Cs at 3.97 Å"}, "lowest_mixture_of_other_formulas": [{"formula": "Cs3Bi2Br9", "space_group": "P6_3/mmc", "share_of_atoms": 0.467, "formation_energy_eV_per_atom": -1.427, "structure_is_by_analogy": true}, {"formula": "Cs3BiBr6", "space_group": "P4_2/m", "share_of_atoms": 0.333, "formation_energy_eV_per_atom": -1.632, "structure_is_from": "OQMD"}, {"formula": "AgBr", "space_group": "Fm-3m", "share_of_atoms": 0.2, "formation_energy_eV_per_atom": -0.436, "structure_is_from": "the Materials Project"}], "energy_above_that_mixture_meV_per_atom": -5}, "measured": ["The measured optical gap is 1.87 eV, an indirect gap, at room temperature, from the optical absorption onset, taken here to be of the form with space group Fm-3m (Schade et al., 2019).", "Another published value of the optical gap is 2.25 eV, an indirect gap, at an unstated temperature, from a Tauc plot of absorbance, on a film, taken here to be of the form with space group Fm-3m (Li et al., arXiv:2007.00388, 2020).", "The measured thermal conductivity of the lattice is about 0.36 W/(m K), by frequency-domain thermoreflectance (Li et al., Nano Letters, 2025).", "The measured highest Raman-active phonon that isn't an LO mode is 177 cm⁻¹, by Raman spectroscopy, on a single crystal (Pistor et al., Scripta Materialia, 2020).", "The measured elastic constants are C₁₁ = 40.2 GPa, C₁₂ = 19.4 GPa and C₄₄ = 10.1 GPa, at 293 K, by Brillouin light scattering, on a single crystal (Horiachyi et al., arXiv:2603.08319, 2026).", "Other published values of the elastic constants are C₁₁ = 44.5 GPa, C₁₂ = 17.6 GPa and C₄₄ = 8.56 GPa, by inelastic x-ray scattering, on a single crystal (Lun et al., Experimental Mechanics, 2022).", "Measured: band gap 1.95 eV (double perovskite, single crystal, indirect).", "Measured: band gap 1.95 eV (double perovskite, diffuse reflectance).", "Measured: band gap 2.02 eV.", "Measured on Cs2AgBiBr6 (Fm-3m): smallest direct gap 2.5 eV (film, optical absorption)."], "structure": {"cell": {"a": 11.236}, "sites": [["Cs", "8c", 0.25, 0.25, 0.25], ["Ag", "4a", 0, 0, 0], ["Bi", "4b", 0.5, 0.5, 0.5], ["Br", "24e", 0.2472, 0, 0]], "relaxed_in": "r²SCAN+rVV10", "before_relaxation": {"source": "a calculated one from the Materials Project", "space_group": "Fm-3m", "cell": {"a": 11.488}, "sites": [["Cs", "8c", 0.25, 0.25, 0.25], ["Ag", "4a", 0, 0, 0], ["Bi", "4b", 0.5, 0.5, 0.5], ["Br", "24e", 0.2492, 0, 0]]}}, "notes_on_the_results": {"notes": ["Through its 6 Br, Ag shares corners with 6 Bi. Through its 6 Br, Bi shares corners with 6 Ag. That count leaves out Cs.", "The Cs₃Bi₂Br₉ in the mixture lies 4 meV per atom below a measured form, which is in space group P-3m1 (COD 2106376).", "The relaxed crystal is itself among the listed phases, one from the Materials Project, and the Materials Project or the COD lists a sample in its space group.", "No moments survive from a start with parallel spins.", "The band gap is indirect, from X to L. The least direct gap lies at a point near k = (0.73, 0.52, 0.26). Here k is in the reciprocal axes of the conventional cell."]}, "run_times": {"relaxation_and_ground_state": ["r²SCAN+rVV10 single point, 2 runs (10 atoms): 6 s (16 k-points) and 8 s (3×3×3 k-mesh, spin-polarised) on 4 vCPUs (Intel Xeon).", "r²SCAN+rVV10 relaxation, 2 runs (10 atoms): 7 s (5×5×5 k-mesh, 2 steps) and 16 s (3×3×3 k-mesh, 5 steps) on 4 vCPUs (Intel Xeon).", "r²SCAN+rVV10 single point with band energies, 5 runs (10 atoms, 3×3×3 k-mesh): from 4 s to 21 s (both of those: bands at 15 k-points) on 4 vCPUs, summing to 60 s.", "r²SCAN+rVV10+SOC single point with band energies (10 atoms, 16 k-points, bands at 8 k-points): 14 s on 4 vCPUs (Intel Xeon Platinum 8488C).", "r²SCAN+rVV10+SOC single point with band energies (10 atoms, 16 k-points, with a search for the band edges over many further k-points): 12 s on 16 vCPUs (Intel Xeon).", "Together these used 11 vCPU-minutes."]}}